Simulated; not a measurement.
{"formula": "LaIn2", "space_group": "Imma", "property": "plasma frequency and Fermi velocity", "method": {"name": "r²SCAN", "program": "The DFT code and BoltzTraP2 26.3.1", "known_error": "In our tests on 28 metals, its plasma frequencies missed the measured ones by 13% in the median and were mostly too high, most of all in the magnets Fe and FeSn, at 1.7 and 2.6 times the measured."}, "notes": ["BoltzTraP2 interpolated the bands from 1408 irreducible k-points. The sums over the Fermi surface are at 300 K, without spin–orbit coupling. The plasma frequency is Drude's, unscreened. All electrons are taken to have one mean free path λ, which isn't calculated. Correlations that make electrons heavier are left out.", "These are the figures of the magnetic order that is given, and can change much with that order."], "caution": "The crystal's structure or ground state is in some doubt; see the notes after the results.", "values": {"plasma_frequency_eV": 2.84, "rms_fermi_velocity_1e5_m_per_s": 4.55, "resistivity_times_mean_free_path_1e-16_ohm_m2": 29.6, "lowest_plasma_frequency_eV": 2.65, "highest_plasma_frequency_eV": 3.1, "resistivity_times_mean_free_path_along_best_axis_1e-16_ohm_m2": 28.4, "resistivity_times_mean_free_path_along_worst_axis_1e-16_ohm_m2": 31.2, "spin_polarisation_of_current_percent": 18}, "structure": {"cell": {"a": 4.778, "b": 7.749, "c": 9.223}, "sites": [["La", "4e", 0, 0.25, 0.0598], ["In", "8h", 0, 0.0536, 0.6598]], "relaxed_in": "r²SCAN", "starting_structure": "a calculated one from the Materials Project"}, "ground_state": {"method": "r²SCAN", "program": "dft", "energy_above_hull_meV_per_atom": 0, "magnetic_order": "ferromagnetic"}, "notes_on_the_results": {"notes": ["The plasma frequency is 3.10 eV along c, 2.75 along b and 2.65 along a, with a root mean square of 2.84.", "The resistivity times λ is 28.4 × 10⁻¹⁶ Ω m² along b, 29.4 along c and 31.2 along a, with a harmonic mean of 29.6.", "The mean plasma frequency is 2.18 eV for the majority spin and 1.82 eV for the minority spin, which add in squares. In these sums the two spins have 0.22 and 0.20 states per eV and atom, with root-mean-square velocities of 4.84 and 4.22 × 10⁵ m/s. With one relaxation time, the current's spin polarisation is 18%, in favour of the majority spin.", "The remaining notes are on the crystal's structure and ground state.", "Learned potentials relaxed some other structures of this formula and put them higher, and DFT didn't calculate them, so one may still be lower.", "DFT often gives a metal weak moments that the real one lacks, so this one's may not be real."]}, "run_times": {"this_property": ["r²SCAN single point with band energies, 7 runs (6 atoms, 576 k-points, spin-polarised): from 17 s (bands at 200 k-points) to 91 s (bands at 1,408 k-points) on 16 vCPUs, summing to 4.5 min.", "BoltzTraP2, band interpolation and Boltzmann transport, 4 runs (6 atoms): from 4 s (11 bands, 89 irreducible k-points) to 14 s (12 bands, 1,408 irreducible k-points) on 4 vCPUs (AMD EPYC), summing to 29 s.", "Together these used 75 vCPU-minutes."]}}